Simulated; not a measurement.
{"formula": "LiMgAs", "space_group": "F-43m", "property": "band gap", "method": {"name": "HSE06, without phonons or spin–orbit coupling, but for the values that name the coupling", "program": "dft", "known_error": "In our tests on 150 semiconductors to which it gave 1 to 4 eV, HSE06 missed the measured gap by 0.3 eV on average, and was up to about 1 eV too narrow in ionic ones."}, "notes": ["In our tests on 16 gaps under 4 eV, HSE06 with the coupling was 0.2 eV narrower than measured on average, and it can be 1 eV narrower in an ionic crystal."], "structure": {"cell": {"a": 6.164}, "sites": [["Li", "4a", 0, 0, 0], ["Mg", "4b", 0.5, 0.5, 0.5], ["As", "4c", 0.25, 0.25, 0.25]], "relaxed_in": "r²SCAN", "starting_structure": "a calculated one from the Materials Project"}, "values": {"band_gap_eV": 1.94, "gap_type": "indirect", "valence_top_at": "Γ", "conduction_bottom_at": "X", "least_direct_gap_eV": 2.5, "least_direct_gap_at": "Γ", "band_gap_with_spin_orbit_eV": 1.85}, "ground_state": {"method": "r²SCAN", "program": "dft", "energy_above_hull_meV_per_atom": 0, "band_gap_eV": 1.77, "magnetic_order": "none"}, "notes_on_the_results": {"notes": ["The gap with spin–orbit coupling is HSE06's, less the 0.09 eV that the coupling takes from the gap in r²SCAN on this structure."]}, "run_times": {"this_property": ["HSE06 single point (3 atoms, 6×6×6 k-mesh): 11 s on 16 vCPUs (AMD EPYC).", "r²SCAN+SOC single point with band energies (3 atoms, 6×6×6 k-mesh, with a search for the band edges over many further k-points): 10 s on 4 vCPUs (AMD EPYC).", "Together these used 3.6 vCPU-minutes.", "Of these, the runs added for a study of the band edges with spin–orbit coupling (methods run: r²SCAN+SOC) used 40 vCPU-seconds.", "A calculation may also rest on runs that weren't added for it."]}}